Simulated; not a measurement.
{"formula": "SrAl2O4", "space_group": "P6_3", "property": "point defect", "of": {"defect": "Cr on Al's site", "site": ["Al", "6c", 0.016, 0.3391, 0.3122]}, "method": {"name": "r²SCAN supercell at one k-point, searched from several starting structures in PBEsol, relaxed in VASP, given its energies by single points in our DFT code, corrected for its size, and set against HSE06's band edges", "program": "VASP 6.6.1 for the supercells' structures, with our DFT code for their energies, our DFT code for the band edges and the permittivity, and pydefect 0.10.1 for the correction", "known_error": "Twenty-nine levels of Ti to Cu, nearly all in tetrahedral semiconductors, were 0.2 eV from measured ones on average, but both in gaps of over 3.5 eV were 0.8 too high; formation energies were 0.5 eV off for Schottky and Frenkel pairs, nearly all in halides, and a like calculation of neutral oxygen vacancies was 0.8 eV off. All those tests but the oxygen vacancies' had VASP's energies for the supercells, and not our DFT code's. The cells weren't relaxed again in our DFT code, which would usually change the energies only slightly. A capture's relaxation and emission peak are more sensitive to that."}, "notes": ["Charges from +3 to −3 were calculated, in a supercell of 126 atoms whose images lie 12.2 Å apart. There, at one mean-value k-point, away from Γ, VASP relaxed 46 defect structures with PBEsol, and then, with r²SCAN, the best at each charge that the defect held. A relaxation stops, often at its first step in the second functional, once it is predicted to gain under 4 meV more in the first or 8 meV in the second, and that gain is counted. One that runs out of steps may have up to 50 meV left. The size correction (after Kumagai and Oba) uses a static permittivity of 10.0 to 10.1 by axis.", "The remaining notes are on the crystal's structure and ground state.", "A real form can lie above another if it is made at high pressure or temperature. DFT can also misrank two forms, as r²SCAN puts rutile above anatase, and hcp Co above bcc.", "The gap in r²SCAN is typically 20 to 30% too narrow, by our tests."], "caution": "The crystal's structure or ground state is in some doubt; see the notes after the results.", "structure": {"cell": {"a": 8.905, "c": 8.401}, "sites": [["Sr", "2a", 0, 0, 0], ["Sr", "2b", "1/3", "2/3", 0.0163], ["Sr", "2b", "1/3", "2/3", 0.478], ["Al", "6c", 0.016, 0.3391, 0.3122], ["Al", "6c", 0.0201, 0.3364, 0.7045], ["O", "6c", 0.0935, 0.5514, 0.2397], ["O", "6c", 0.0948, 0.3677, 0.5079], ["O", "6c", 0.1113, 0.231, 0.2202], ["O", "6c", 0.2081, 0.418, 0.8214]], "relaxed_in": "r²SCAN", "starting_structure": "a calculated one from the Materials Project"}, "values": {"host_band_gap_eV": 5.83, "stable_charges": [3, 2, 1, 0, -1, -2], "transition_levels": [{"charges": "+3/+2", "above_valence_band_eV": 0.45, "below_conduction_band_eV": 5.38}, {"charges": "+2/+1", "above_valence_band_eV": 1.49, "below_conduction_band_eV": 4.34}, {"charges": "+1/0", "above_valence_band_eV": 3.56, "below_conduction_band_eV": 2.27}, {"charges": "0/-1", "above_valence_band_eV": 4.84, "below_conduction_band_eV": 0.99}, {"charges": "-1/-2", "above_valence_band_eV": 5.53, "below_conduction_band_eV": 0.3}], "formation_energy_with_fermi_level_at_valence_band_top_eV": {"+3": -3.81, "+2": -3.36, "+1": -1.87, "0": 1.68, "-1": 6.52, "-2": 12.06}, "formation_energy_with_fermi_level_in_mid_gap_eV": 1.04, "growth_for_these_energies": {"favours_the_defect": "most", "chemical_potentials_from_elements_at_0_K_eV": {"Cr": 0.0, "Al": -2.23}, "in_equilibrium_with": ["solid Sr₃Al₄O₉ (structure by analogy)", "solid Sr₂Al₆O₁₁ from the Materials Project", "solid SrCr₂O₄ from the Materials Project"]}, "unpaired_electrons": {"+3": 0, "+2": 1, "+1": 2, "0": 3, "-1": 4, "-2": 5}, "capture_of_a_carrier": {"charge_before": 0, "captures": "hole", "zero_phonon_line_eV": 3.55, "relaxation_energy_eV": null, "mean_phonon_energy_meV": null, "huang_rhys_factor": null, "classical_barrier_to_nonradiative_capture_eV": null, "emission_peak_if_radiative_eV": null, "emission_width_at_300_K_eV": null}}, "ground_state": {"method": "r²SCAN", "program": "our DFT code", "energy_above_hull_meV_per_atom": 7, "magnetic_order": "none"}, "notes_on_the_results": {"notes": ["Aligned by the mean electrostatic potential, HSE06's valence-band top lies 0.81 eV below r²SCAN's, and its conduction-band bottom 0.21 eV above r²SCAN's, whose gap is 4.80 eV with the supercell's settings. Unless it is said below, a deep level stays put while those edges move, so its depth changes by that edge's shift.", "The formation energies and levels are from single points in our DFT code with r²SCAN, at the same k-point, on the structures that VASP relaxed: the perfect cell's and the defect's at charges of +3, +2, +1, 0, −1 and −2. The elements' energies are our DFT code's too, as the chemical potentials are. The structures, the spins, the orbitals that decide which states count and the relaxation that follows a capture are VASP's. So are r²SCAN's own gap and band edges above, and the energy by which the perfect crystal traps a carrier, which therefore compares only roughly with the energies here. Any other structure's energy is VASP's, plus the two codes' difference at the nearest of those charges.", "At a charge of +3, it has 4 O at 1.65 Å, where Al had 4 O at 1.76 Å. At a charge of +2, with one unpaired electron and 95% of the atoms' spin on one Cr, it has 4 O at 1.70 Å, where Al had 4 O at 1.76 Å. At a charge of +1, with two unpaired electrons and 94% of the atoms' spin on one Cr, it has 4 O at 1.76 Å, where Al had 4 O at 1.76 Å. At a charge of 0, with three unpaired electrons and 95% of the atoms' spin on one Cr, it has 4 O at 1.84 to 1.90 Å, where Al had 4 O at 1.76 Å. At a charge of −1, with four unpaired electrons and 95% of the atoms' spin on one Cr, it has 4 O at 1.93 to 2.14 Å, where Al had 4 O at 1.76 Å, and lies 0.3 Å off the site.", "At a charge of 0 the defect can capture a hole from the valence-band top, which frees 3.55 eV. The energy that the atoms then give to phonons is too sensitive to the small forces that were left on the initial structure, so it isn't given, and nor is what follows from it. Any error in HSE06's gap passes into these energies. Transitions within Cr's own d or f shells weren't calculated. The hole is taken from its band's edge, though by this method it first traps itself in this crystal, by 0.98 eV, which would lower the zero-phonon line by as much.", "At a charge of +1 and −1 at least one starting structure didn't settle, or rearranged the whole cell, and is left out. It didn't settle on every site, so a lower one may have been missed. Where Cr has a partly filled d or f shell, its levels are less sure, since r²SCAN misplaces such a shell. That near the conduction-band bottom, and at so high a charge, (−1/−2) may not lie in the gap at all, given the error of the correction for the cell's size.", "O₂ is taken as no richer than at 1000 K and 1 bar, and all else is at 0 K. With the Fermi level less than 1.87 eV above the valence-band top its energy is below zero, so it would form until it had pushed the Fermi level back.", "The size correction reaches 1.6 eV, so the energy at a charge of +3 is less sure. The level (+3/+2) lies inside r²SCAN's own valence band, and would leave the gap if it moved with that edge to HSE06's. By this method, the last hole at a charge of +3 is bound hardly more deeply, if at all, than one that traps itself in the perfect crystal, which gains 0.98 eV with its self-interaction avoided. So it may belong or pass to the host, and that charge may not be stable. Its structure at a charge of −2 isn't described here, and may differ by bonds that are broken or made. Only the nearest neighbours are listed, so longer bonds may be left out. HSE06 often makes so wide a gap too narrow, by a few tenths of an eV or, in the widest, by over 2 eV, so levels may lie further from one edge or both than is given, and one just inside the true gap may be missed. The edges' error also passes into the formation energies of charged states, and of those with a shallow or localised carrier.", "The remaining notes are on the crystal's structure and ground state.", "The crystal lies 7 meV per atom above another structure of this formula, a measured one (COD 2002284) in space group P2_1."]}, "run_times": {"this_property": ["Our DFT code, r²SCAN single point (42 atoms, 3×3×3 k-mesh): 24 s on 4 vCPUs (AMD EPYC).", "Our DFT code, HSE06 single point (42 atoms, 3×3×3 k-mesh): 2.6 min on 16 vCPUs (AMD EPYC).", "Our DFT code, r²SCAN single point with band energies (42 atoms, 4×4×4 k-mesh, bands at 4 k-points): 15 s on 16 vCPUs (AMD EPYC).", "Our DFT code, r²SCAN DFPT Γ-point phonons, permittivity and Born charges with their ground state (42 atoms, 3×3×3 k-mesh, further k-points of its own for the field's response): 3.4 min on 16 vCPUs (AMD EPYC).", "pydefect, finite-size charge corrections, 43 runs: 2 to 5 s each on 4 vCPUs, summing to 1.7 min.", "Our DFT code, r²SCAN single point, 7 runs (126 atoms, 1 k-point): from 73 s to 6.0 min (spin-polarised, charged cell) on 4 vCPUs (Intel Xeon), summing to 22 min.", "Its runs, timed or not, include those on the perfect crystal, and any on an element, but not those behind its hull of competing phases."]}}